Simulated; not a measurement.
{"formula": "Ca2Mg2GeSi", "space_group": "P4mm", "property": "lattice thermal conductivity", "of": {"temperature_K": 600}, "method": {"name": "the phonons' Boltzmann equation with three-phonon, four-phonon and isotope scattering, and wave-like tunnelling between branches, on forces from r²SCAN", "program": "The DFT code, phono3py 4.13 and FourPhonon 1.3, with our own scripts for the force constants", "known_error": "In our test of r²SCAN near 300 K on 44 crystals that are bonded in three dimensions, it lay typically 13% above single crystals' measured values and 50% above polycrystals', and one in ten was off by a factor of 2."}, "notes": ["Ca and Mg are ordered here on sites with like surroundings, over which a real sample may mix them at random. The conductivity is the ordered model's. Scattering by disorder is left out, so the disordered alloy's may be several times lower, above all where it mixes unlike masses.", "The conductivity is a mean over directions, for the perfect lattice as it is at 0 K, whether or not that survives to this temperature.", "The force constants were fitted to the forces in 156 randomly displaced supercells, without the long-range forces of Born charges, for which the crystal's gap in r²SCAN is too narrow.", "The strongest bonds set the cubic forces' share, which says little of a loosely held atom.", "The carriers' medians are weighted by the heat that each mode carries, and that of the free path needn't be the product of the other two. These medians follow whichever modes still carry the heat, so more scattering can raise them.", "Branches are counted from the lowest at each wavevector.", "The phonons' mesh has 2,025 wavevectors, and a listed mode's share of the heat is that of all its equivalent wavevectors together. The modes nearest Γ also stand for the longer waves that the mesh misses, so their shares, and those of the lowest frequencies, depend on the mesh.", "Tunnelling between branches is in the conductivity, and is left out of the shares of the heat and of the medians.", "An element's sites are numbered in the order in which the structure lists them.", "Wavevectors q are in the reciprocal axes of the conventional cell."], "caution": "The crystal's structure or ground state is in some doubt; see the notes after the results.", "structure": {"cell": {"a": 4.391, "c": 7.295}, "sites": [["Ca", "1a", 0, 0, 0], ["Ca", "1b", 0.5, 0.5, 0.3086], ["Mg", "2c", 0.5, 0, 0.6554], ["Ge", "1a", 0, 0, 0.4214], ["Si", "1b", 0.5, 0.5, 0.8853]], "relaxed_in": "r²SCAN", "starting_structure": "a calculated one from the Open Quantum Materials Database"}, "values": {"conductivity_W_per_m_K": 2.3, "conductivity_by_axis_W_per_m_K": {"a": 2.5, "b": 2.5, "c": 1.8}, "isotopically_pure_conductivity_W_per_m_K": 2.3, "conductivity_in_100_nm_grains_W_per_m_K": 1.9, "conductivity_by_axis_within_one_100_nm_grain_W_per_m_K": {"a": 2.1, "b": 2.1, "c": 1.5}, "frequency_below_which_heat_is_carried_in_100_nm_grains_cm-1": {"50%": 84, "90%": 194}, "percent_of_heat_by_the_lowest_three_branches_in_100_nm_grains": 77, "lattice_thermal_diffusivity_mm2_per_s": 1.3, "isochoric_heat_capacity_MJ_per_m3_K": 1.73, "heat_carriers": {"median_free_path_nm": 12, "median_speed_km_per_s": 3.2, "median_lifetime_ps": 3.6, "percent_of_heat_capacity_that_carries_half_the_heat": 1.6}, "frequency_below_which_heat_is_carried_cm-1": {"50%": 74, "90%": 179}, "percent_of_heat_by_frequency_cm-1": {"0 to 25": 6, "25 to 50": 23, "50 to 75": 22, "75 to 100": 21, "100 to 125": 12, "125 to 150": 4, "150 to 175": 2, "175 to 200": 3, "200 to 225": 3, "over 225": 5}, "percent_of_heat_by_branch": {"1": 23, "2": 27, "3": 30, "4": 2, "5": 2, "6": 2, "7 to 18": 14}, "modes_that_carry_the_most_heat": [{"branch": 3, "at": "q = (1/15, 0, 0)", "equivalent_wavevectors": 4, "frequency_cm-1": 32, "speed_km_per_s": 6.2, "lifetime_ps": 18, "percent_of_heat": 3.5}, {"branch": 3, "at": "q = (1/15, 0, 1/9)", "equivalent_wavevectors": 8, "frequency_cm-1": 44, "speed_km_per_s": 6.0, "lifetime_ps": 8.7, "percent_of_heat": 2.8}, {"branch": 3, "at": "q = (0, 0, 1/9)", "equivalent_wavevectors": 2, "frequency_cm-1": 28, "speed_km_per_s": 5.5, "lifetime_ps": 26, "percent_of_heat": 2.0}, {"branch": 2, "at": "q = (1/15, 0, 0)", "equivalent_wavevectors": 4, "frequency_cm-1": 20, "speed_km_per_s": 4.0, "lifetime_ps": 23, "percent_of_heat": 1.8}, {"branch": 1, "at": "q = (1/15, 0, 1/9)", "equivalent_wavevectors": 8, "frequency_cm-1": 24, "speed_km_per_s": 3.3, "lifetime_ps": 17, "percent_of_heat": 1.6}, {"branch": 3, "at": "q = (1/15, 1/15, 1/9)", "equivalent_wavevectors": 8, "frequency_cm-1": 53, "speed_km_per_s": 5.7, "lifetime_ps": 6.3, "percent_of_heat": 1.6}, {"branch": 3, "at": "q = (2/15, 1/15, 1/9)", "equivalent_wavevectors": 16, "frequency_cm-1": 74, "speed_km_per_s": 5.3, "lifetime_ps": 4.1, "percent_of_heat": 1.5}, {"branch": 2, "at": "q = (1/15, 1/15, 1/9)", "equivalent_wavevectors": 8, "frequency_cm-1": 35, "speed_km_per_s": 3.9, "lifetime_ps": 12, "percent_of_heat": 1.4}], "heat_capacity_weighted_anharmonic_linewidth_percent_of_frequency": 2.8, "cubic_forces_at_classical_thermal_displacements_percent_of_harmonic": 24, "four_phonon_percent_of_heat_carrying_phonons_scattering": 12, "tunnelling_percent_of_conductivity": 8}, "ground_state": {"method": "r²SCAN", "program": "dft", "energy_above_hull_meV_per_atom": 24, "magnetic_order": "none"}, "notes_on_the_results": {"notes": ["The conductivity would be 15% higher without four-phonon scattering, and 1% lower in the relaxation-time approximation.", "Our own correction for the longest sound waves, which phono3py's mesh samples poorly, gives 8% of the conductivity.", "The grains' walls are taken to scatter every phonon. The conductivity in grains includes 0.18 W/(m K) of tunnelling, which was calculated again with the walls' scattering added to the modes' widths. The values by axis within one grain include tunnelling.", "Tunnelling isn't calculated again for the mean values without four-phonon scattering and with one isotope of each element, but is held at 0.18 W/(m K).", "By the fitted force constants, the lowest optical mode at Γ is 125 cm⁻¹, moving the atoms mostly perpendicular to c, with 49% of its kinetic energy on Ca (49% on Ca1) and 47% on Ge; and the lowest mode of the waves that double the cell, at Z, is 65 cm⁻¹, moving the atoms mostly perpendicular to c, with 49% of its kinetic energy on Ge, 25% on Mg, 15% on Ca and 11% on Si. A mode can be low because its atoms are heavy, so these shares needn't show which atom is held most loosely.", "A separate calculation of its harmonic spectrum, by frozen waves, found no imaginary mode at its own wavevectors.", "The remaining notes are on the crystal's structure and ground state.", "In r²SCAN, a gap as narrow as this crystal's is often half the real one, or less."]}, "run_times": {"this_property": ["Drawing of randomly displaced supercells: 1 s on 4 vCPUs (AMD EPYC).", "r²SCAN single point, 140 runs: from 7 s (18 atoms, 54 k-points) to 31 s (30 atoms, 4×4×4 k-mesh) on 16 vCPUs, summing to 33 min.", "r²SCAN single point, 20 runs (18 atoms, 36 k-points): 21 to 29 s each on 4 vCPUs, summing to 8.2 min.", "phono3py and FourPhonon, phonon Boltzmann transport with three-phonon scattering and randomly sampled four-phonon processes, after a fit of force constants to given forces (6 atoms, 2,025 three-phonon q-points): 3.5 min on 16 vCPUs (AMD EPYC).", "Together these used 10 vCPU-hours."]}}